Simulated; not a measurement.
{"fragment": "CHNH2", "formula": "CH3N", "face": "D0₂₃-ZrAl₃(110)", "about": "Part of a network of reactions for the thermal atomic layer deposition of ZrAl3 on itself. The slab was cut from the crystal at rev-vdW-DF2's lattice (a = 4.007, c = 17.296 Å), and is 8.6 Å thick, with its lowest 57% of atoms held and Al outermost. In rev-vdW-DF2 it had the lowest surface energy of 26 endings of 5 low-index faces that aren't polar, each in its smallest cell, at chemical potentials midway between those of the film's equilibria with its two neighbouring solids. In rev-vdW-DF2's tests of this slab with Cl, CO and an adatom, a finer k-mesh than the energies' moved an energy of adsorption by up to 0.03 eV (1.9%), a wider cell (where the site was the same) by 0.01 eV (0.7%), and more held layers by 0.05 eV (3.6%), where the percentages are of those energies' mean size. The film is taken to be this form of the crystal, though it may grow in another, or be amorphous.", "method": "Plane-wave PAW DFT. rev-vdW-DF2 made the structures and vibrations, from starts that learned potentials proposed, and r²SCAN+rVV10, optB88-vdW and RPBE are single points on those structures. optB88-vdW is close kin to rev-vdW-DF2, so their agreement shows little, and RPBE has no dispersion, so it binds large fragments too weakly. A star marks what is adsorbed. Each fragment is alone in its cell on a clean face, where a film that grows is crowded and rough. Energies are electronic, with no zero-point energy unless they say so. The slab is Al66Zr18, with its lowest 48 atoms held, in a cell of 1.47 nm² by 25 Å, with a dipole correction. Its k-mesh is 2×2 shifted for structures and 3×3 shifted for energies, which are extrapolated from a Gaussian smearing of 0.2 eV. Each energy had a search for lower electronic states. rev-vdW-DF2's also tested for a magnet, and the other methods have spin only where it found one. Free molecules and solids were relaxed in rev-vdW-DF2 too, in cells and meshes of their own, and each method has one cutoff for them and the slab. Atoms count as bonded within 1.22 times the sum of their covalent radii plus 0.1 Å, and hollows of different stacking aren't told apart. Wavenumbers are with the slab held still, so by the reduced mass the stretch of a bond to one of its atoms is too low, by up to about half where that atom is much the lighter.", "search": "The learned potential PET-MAD relaxed 40 starts, which were made by docking it at random sites. It then tried 16 changes to the lowest. Another learned potential relaxed 96 more starts. DFT relaxed 5 of the proposed structures.", "known_errors": ["Against 9 binding energies of H, O and small molecules on Ru, Rh and Ir, derived from measurements, the mean absolute error was 0.33 eV (29% of the mean size) in rev-vdW-DF2, 0.49 (43%) in r²SCAN+rVV10, 0.33 (29%) in optB88-vdW and 0.29 (25%) in RPBE. In rev-vdW-DF2, all of them were too strong. RPBE's error is mostly that of NH₃ and two alkanes, which it binds too weakly or not at all. In rev-vdW-DF2, 7 differences between them of over 0.2 eV (0.61 on average) were 25% off, and 100% had the right sign. So rev-vdW-DF2 missed our pass mark (0.2 eV and 25%, with differences under 50% off and 85% right in sign). Trends between faces are barely tested. No measured case had a halogen, a precursor or a large ligand, or was on Mo or a compound.", "A random 75 early fragments were searched again, about three times as hard and from another seed. In rev-vdW-DF2 that found a state over 0.1 eV lower (3% of a mean formation energy) in 6 of them, by at most 0.8 eV. The larger ones among them had had about 50 to 65 starts on PET-MAD, where later ones have 112."], "formation_energy_eV": {"reaction": "CH4(g) + NH3(g) → CHNH2* + 2 H2(g)", "rev-vdW-DF2": 1.22, "r²SCAN+rVV10": 1.36, "optB88-vdW": 1.18, "RPBE": 1.95, "range": "0.77 eV, 54% of their mean size (0.18 eV without RPBE)", "signs": "agree"}, "in_rev-vdW-DF2": {"bonded": "C to 2 Al and 1 Zr; N to 1 Al", "bonds_to_the_slab_Å": {"C1–Al(s)": [1.96, 2.44], "C1–Zr(s)": [2.53], "N3–Al(s)": [1.96]}, "own_bonds_Å": {"C1–H2": 1.1, "C1–N3": 1.51, "N3–H4": 1.03, "N3–H5": 1.03}, "bader_charge_e": -1.37, "bader_charges_e": {"C1": -0.87, "H2": -0.01, "N3": -1.22, "H4": 0.36, "H5": 0.36}, "work_function_eV": {"clean": 4.21, "with_it": 3.8}, "d_band_centre_of_the_bonded_atoms_when_clean_eV": 1.24, "largest_move_of_a_slab_atom_Å": 0.16, "poses_and_their_eV_above_it_on_the_structures_mesh": [["C to 2 Al and 1 Zr; N to 1 Al", 0.0], ["C to 2 Al and 1 Zr; N to 1 Al", 0.06], ["C to 3 Al; N to 1 Al", 0.14], ["C to 2 Al", 0.19], ["C to 2 Al; N to 1 Zr", 0.27]], "structure_Å": "C1 0.00 0.00 0.98; H2 -0.91 0.24 1.56; N3 1.23 0.48 1.73; H4 1.11 1.46 2.05; H5 1.47 -0.09 2.54; Zr(s) -0.35 0.83 -1.38; Al(s) 2.21 0.40 0.03; Al(s) 0.12 -1.75 0.09"}, "run_times": ["a search for a fragment's poses with the learned potential PET-MAD (89 atoms): 399 s on 16 vCPUs (Intel Xeon).", "relaxations with a learned potential, and not DFT (89 atoms): 6 s on one shared H100.", "rev-vdW-DF2 relaxation of a slab, 6 runs (84 to 89 atoms): 34 to 80 s each on 16 vCPUs (AMD EPYC, Intel Xeon).", "rev-vdW-DF2 single point on a slab, with a search for lower electronic states, 3 runs (84 to 89 atoms): 63 to 400 s each on 16 vCPUs (AMD EPYC, Intel Xeon).", "r²SCAN+rVV10 single point on a slab, with a search for lower electronic states, 2 runs (84 to 89 atoms): 98 to 99 s each on 16 vCPUs (AMD EPYC).", "optB88-vdW single point on a slab, with a search for lower electronic states, 2 runs (84 to 89 atoms): 56 to 75 s each on 16 vCPUs (AMD EPYC, Intel Xeon).", "RPBE single point on a slab, with a search for lower electronic states, 2 runs (84 to 89 atoms): 28 to 31 s each on 16 vCPUs (AMD EPYC).", "rev-vdW-DF2 force constants of an adsorbate by finite differences in the DFT code (89 atoms): 952 s on 16 vCPUs (Intel Xeon)."]}